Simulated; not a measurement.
{"formula": "CaY2Mg3", "space_group": "P4/mmm", "property": "orbital make-up of the electronic states", "method": {"name": "r²SCAN, with Löwdin's projections of the states", "program": "our DFT code", "known_error": "In our tests on 61 crystals, our DFT code and VASP agreed within 0.05 eV on a centre and 1 point on a share nine times in ten, but another choice of orbitals often changes a share by 10 to 60% of itself, and typically moves a centre by 0.1 eV, or by 0.3 for an early metal's d and 0.7 for a metal's p."}, "notes": ["Our DFT code projects the states on free atoms' orbitals, made orthogonal by Löwdin's method, and our own script averages over energy, so counts and shares are approximate.", "A shell's centre is the mean energy of the middle 80% of its filled states, over all its element's atoms, and its marks are the means around their 10% and 90% points. Its count includes its share of the bonds, so a formally empty shell has one too.", "Energies are from the Fermi level, and states are counted down to −17 eV. A shell may have gaps between its marks, so its centre is a mean and needn't be a level. Weight in a distant band can pull a mark far out, and the centre too.", "Densities of states are of both spins, and are converged to about 5%, except beside narrow peaks and in dips. Those at the Fermi level are averaged over about 0.1 eV, so beside a steep edge they take in its tail.", "The rest of the states lies in shells that aren't named, such as most elements' outer s, or in no orbital, as between the atoms. Most metals' empty p shells aren't projected on, so their neighbours' counts and shares take in part of that weight.", "The empty d shell of Ca is projected on for the shares, and not for the counts.", "The d shells of Ca and Y are wide enough to take in part of the neighbours' states, so their weight in the filled states and at the Fermi level can be too high."], "structure": {"cell": {"a": 3.852, "c": 11.681}, "sites": [["Ca", "1a", 0, 0, 0], ["Y", "2g", 0, 0, 0.3414], ["Mg", "1d", 0.5, 0.5, 0.5], ["Mg", "2h", 0.5, 0.5, 0.1788]], "relaxed_in": "r²SCAN", "starting_structure": "a calculated one from the Alexandria database"}, "values": {"filled_shells": {"Y 4d": {"electrons_per_atom": 2.5, "centre_eV": -1.04, "lower_mark_eV": -2.7, "upper_mark_eV": -0.1}}, "states_at_the_fermi_level_per_eV_per_atom": 0.88, "mean_states_per_eV_per_atom_in_ranges_from_the_fermi_level": {"−1.5 to 0 eV": 0.76, "−0.3 to 0 eV": 1.03, "0 to 0.3 eV": 0.68, "0 to 1.5 eV": 0.7}, "shares_at_the_fermi_level_percent": {"Y 4d": 56, "Ca 3d": 14, "the rest": 30}, "states_at_the_fermi_level_per_eV_per_atom_of_its_element": {"Ca 3d": 0.73, "Y 4d": 1.49}}, "ground_state": {"method": "r²SCAN", "program": "our DFT code", "energy_above_hull_meV_per_atom": 7, "magnetic_order": "none"}, "notes_on_the_results": {"notes": ["Within 1.5 eV of the Fermi level the density of states, per eV and atom and averaged over about 0.1 eV, is highest (1.05) at +0.40 eV. It stays above half of that from −1.13 to +0.83 eV. Within 1.5 eV of the Fermi level it is lowest (0.41) at the lower end of that range."]}, "run_times": {"this_property": ["Our DFT code, r²SCAN single point with density of states, 2 runs (6 atoms, 243 k-points, 1,734-point k-mesh for the density of states): 28 s each on 4 vCPUs (AMD EPYC).", "Of these, the runs added for the analysis of the shells (methods run: r²SCAN) used 1.9 vCPU-minutes.", "Of these, the runs added for the analysis of the Fermi level (methods run: r²SCAN) used 1.9 vCPU-minutes.", "A calculation may also rest on runs that weren't added for it."]}}